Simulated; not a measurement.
{"formula": "MoSe2", "space_group": "P6_3/mmc", "property": "a dopant's or impurity's charge states, levels and formation energy", "of": {"defect": "Ta on Mo's site"}, "series": ["Guests on Mo's site in MoSe2 (P6_3/mmc)", "Ta on Mo's site in different crystals"], "results": {"r²SCAN+rVV10": {"method": {"name": "r²SCAN+rVV10 supercell at one k-point, searched from several starting structures in PBEsol, corrected for its size, and set against HSE06's band edges, with the energies of the states that are stable or nearly so from a larger supercell of 114 atoms at four k-points", "program": "VASP 6.6.1 for the supercells and the alignment of the band edges, and our DFT code for the host's permittivities, gap in HSE06 and competing phases, with our own scripts for the search, the relaxations and the size correction", "known_error": "As it's run here, against 33 measured levels of 4d and 5d metals on a site (21 in Si or Ge), this method was 0.18 eV off on average, or 14% of the gap (35% at worst), and mostly too high, where guessing mid-gap is 26% off. Any that it didn't find in the gap (5) count as at its edge. That passed our mark. As it's run here, 16 levels of single donors were 0.12 eV from measured ones on average, or 39% of their mean depth. It gave no value for 4 more, which may be the harder ones. The tests of the method as it's run here weren't blind: the calculation, and our rules for which values count, were refined after results on those cases had been seen, though nothing was fitted to them. With earlier builds and no larger supercell, a blind test missed our pass mark on 20 donors, whose depths were 0.15 eV from measured ones on average (75% of the mean depth). Formation energies were checked only for 8 interstitial 3d metals in Si, and were 0.43 eV (16%) from measured ones on average, and mostly too low.", "formation_energies": "They are VASP's, all lowered by 0.01 eV, which is our DFT code's difference from it on single points at a charge of −1, each with its own elements. That is because VASP's PAW files here are lighter."}, "values": {"host_band_gap_in_HSE06_eV": 1.39, "stable_charges": [0, -1], "further_charges_may_be_stable": true, "transition_levels": [{"charges": "0/-1", "rests_on": "a hydrogen-like model with r²SCAN's band mass", "above_valence_band_eV": 0.08, "below_conduction_band_eV": 1.31, "kind": "shallow acceptor"}], "formation_energy_with_fermi_level_at_valence_band_top_eV": {"0": 0.25, "-1": 0.34}, "formation_energy_with_fermi_level_in_mid_gap_eV": -0.36, "growth_for_these_energies": {"favours_the_defect": "most", "chemical_potentials_from_elements_at_0_K_eV": {"Ta": -2.42, "Mo": -1.85}, "in_equilibrium_with": ["solid TaMoSe₄ from our own calculations"]}}, "bader_charges": {"method": "Bader's partition of r²SCAN+rVV10's density in our DFT code, on VASP's structures and spins, in units of e. They are usually much smaller than formal charges.", "by_the_cell's_charge": {"−1": {"guest": 1.61, "atom_that_it_replaces": 1.07, "nearest_neighbours": [{"element": "Se", "count": 6, "mean_charge": -0.66, "in_the_perfect_crystal": -0.53}]}}}, "second_code": {"method": "Our DFT code repeated the stable states in r²SCAN+rVV10 as single points on VASP's structures and spins, with its own PAW files and its own energies of the elements. It then searched each for a lower electronic state, with the spin free and the atoms held. The structures, the band edges, any change in a larger supercell and any hydrogen-like estimate are taken from the first calculation, so those aren't checked.", "formation_energy_from_the_elements_in_mid_gap": {"VASP_eV": -0.92, "dft_eV": -0.93, "difference_as_percent": -1.3}, "search_by_charge": {"−1": "It found no state more than 0.05 eV lower."}}}, "HSE06": {"method": {"name": "HSE06 supercell at one k-point, with the atoms relaxed from where r²SCAN+rVV10 left them after a search in PBEsol, and corrected for its size, with r²SCAN+rVV10's changes of energy in a larger supercell of 114 atoms at four k-points", "program": "Our DFT code, after the semilocal runs in VASP 6.6.1, with our own scripts for the search, the relaxations and the size correction", "known_error": "As it's run here, against 33 measured levels of 4d and 5d metals on a site (21 in Si or Ge), this method was 0.12 eV off on average, or 10% of the gap (32% at worst), and mostly too high, where guessing mid-gap is 26% off. Any that it didn't find in the gap (6) count as at its edge. That passed our mark. As it's run here, 19 levels of single donors were 0.10 eV from measured ones on average, or 32% of their mean depth. It gave no value for 1 more, which may be the harder ones. The tests of the method as it's run here weren't blind: the calculation, and our rules for which values count, were refined after results on those cases had been seen, though nothing was fitted to them. With an earlier build of VASP, no larger supercell and the atoms held, a blind test missed our pass mark on 20 donors, whose depths were 0.13 eV from measured ones on average (59% of the mean depth)."}, "values": {"host_band_gap_eV": 1.41, "stable_charges": [0, -1], "transition_levels": [{"charges": "0/-1", "above_valence_band_eV": 0.1, "below_conduction_band_eV": 1.31, "doubt": "Its hole may be widely spread, which in so small a cell makes it too deep"}]}}, "DD-RSH-CAM": {"method": {"name": "DD-RSH-CAM supercell at one k-point, with the atoms relaxed from where r²SCAN+rVV10 left them after a search in PBEsol, and corrected for its size, with r²SCAN+rVV10's changes of energy in a larger supercell of 114 atoms at four k-points", "program": "Our DFT code, after the semilocal runs in VASP 6.6.1, with our own scripts for the search, the relaxations and the size correction", "known_error": "As it's run here, against 31 measured levels of 4d and 5d metals on a site (21 in Si or Ge), this method was 0.17 eV off on average, or 13% of the gap (32% at worst), and mostly too high, where guessing mid-gap is 25% off. Any that it didn't find in the gap (6) count as at its edge. That passed our mark. It gave no value for 2 more. As it's run here, 20 levels of single donors were 0.15 eV from measured ones on average, or 50% of their mean depth, and mostly too deep. The tests of the method as it's run here weren't blind: the calculation, and our rules for which values count, were refined after results on those cases had been seen, though nothing was fitted to them. With an earlier build of VASP, no larger supercell and the atoms held, a blind test missed our pass mark on 17 donors, whose depths were 0.19 eV from measured ones on average (79% of the mean depth)."}, "values": {"host_band_gap_eV": 1.38, "stable_charges": [0, -1], "transition_levels": [{"charges": "0/-1", "above_valence_band_eV": 0.14, "below_conduction_band_eV": 1.24, "doubt": "Its hole may be widely spread, which in so small a cell makes it too deep"}]}}}, "agreement": "The functionals r²SCAN+rVV10, HSE06 and DD-RSH-CAM agree that this defect can turn negative (an acceptor level), and that it is stable at a charge of 0 and −1. A level counts here however deep it is, and needn't dope the crystal. Further charges may be stable in r²SCAN+rVV10. The one level that can be compared is (0/−1): r²SCAN+rVV10, HSE06 and DD-RSH-CAM put it 6%, 7% and 10% of the way up their gaps, and differ by 4% of the gap. In r²SCAN+rVV10 it is taken as shallow, with a hydrogen-like model's depth. These results aren't independent: the hybrids start from r²SCAN+rVV10's structures and spins, or from each other's, and try no other charge, and r²SCAN+rVV10 takes HSE06's band edges.", "formation_energy_from_the_elements_in_mid_gap": {"about": "The guest comes from its element at 0 K, and any atom that it replaces returns to its own, so no compound limits their chemical potentials. The Fermi level is in the middle of HSE06's gap, and each method has its own lowest charge there. The elements have r²SCAN's structures and magnetic orders in each method, but for weak moments and moves worth under 0.05 eV, and any change that r²SCAN found in a larger supercell is added in each. Unless it's noted otherwise, the r²SCAN and rev-vdW-DF2 values are VASP's, shifted by our DFT code's difference from it on single points in r²SCAN. The HSE06 value comes from the same code and supercells as its levels, with no dispersion forces. The rev-vdW-DF2 value comes from single points in VASP on r²SCAN's structures and spins, at each charge within 0.5 eV of the lowest in r²SCAN. HSE06's and rev-vdW-DF2's formation energies haven't been checked against measurements. HSE06's value rests on elemental Mo and Ta, and a hybrid is poorly suited to a metal with partly filled d bands.", "r²SCAN+rVV10": {"program": "VASP, shifted towards our DFT code", "charge": -1, "energy_eV": -0.93}, "HSE06": {"program": "our DFT code", "charge": -1, "energy_eV": -1.15, "by_charge_with_fermi_level_at_valence_band_top_eV": {"0": -0.55, "−1": -0.44}}, "rev-vdW-DF2": {"program": "VASP, shifted towards our DFT code", "charge": -1, "energy_eV": -0.78}, "agreement": {"on_the_sign": "they agree", "spread_eV": 0.37, "spread_as_percent_of_the_mean_size": 39}}, "explaining_quantities": {"about": "These are for the first supercell, and the charges that came out stable, except those whose energy is only an estimate. Each functional relaxes from the last one's structure, and stops once it's predicted to gain under 8 meV more (16 in r²SCAN, after its first step), so distances may be a few hundredths of an Å off its own minimum, or still the last one's. One k-point can split bonds that should be equal, by as much as 6% for a soft centre in a narrow gap, and so a splitting of that size doesn't show a real distortion. A guest's move off its site may be false too. Orbitals are Kohn–Sham ones at the supercell's one k-point, which misses the band edges, and count from that functional's own valence-band top with no correction for the cell's charge, so they aren't transition levels. The nearest atoms needn't all be bonded.", "host_band_edges_on_r²SCAN+rVV10's_structure_with_the_mean_potentials_aligned": {"r²SCAN+rVV10": {"valence_band_top_eV": 0.0, "conduction_band_bottom_eV": 0.98}, "HSE06": {"valence_band_top_eV": -0.24, "conduction_band_bottom_eV": 1.15}}, "host_static_permittivity_in_r²SCAN_principal_values": [6.8, 16.4, 16.4], "r²SCAN+rVV10": {"moments_and_shares": "within VASP's atomic spheres", "nearest_atoms_of_the_replaced_atom_Å": {"Se": [2.52, 2.52, 2.53, 2.53, 2.53, 2.53]}, "by_charge": {"-1": {"no_atom_moved_in_this_functional": true, "nearest_atoms_Å": {"Se": [2.56, 2.56, 2.57, 2.57, 2.57, 2.57]}, "guest_off_its_site_Å": 0.0, "largest_move_of_a_host_atom_Å": 0.04, "the_cell's_moment_μB": 0, "highest_filled_orbital": {"eV": 0.02, "percent_on_the_guest": 7}, "lowest_empty_orbital": {"eV": 1.3, "percent_on_the_guest": 0}}}}, "HSE06": {"moments_and_shares": "Hirshfeld's and Voronoi's, in our DFT code", "nearest_atoms_of_the_replaced_atom_Å": {"Se": [2.51, 2.51, 2.51, 2.51, 2.52, 2.52]}, "by_charge": {"0": {"no_atom_moved_in_this_functional": true, "nearest_atoms_Å": {"Se": [2.54, 2.54, 2.55, 2.55, 2.55, 2.55]}, "guest_off_its_site_Å": 0.01, "largest_move_of_a_host_atom_Å": 0.04, "the_cell's_moment_μB": 1, "moment_on_the_guest_μB": 0.05, "highest_filled_orbital": {"eV": -0.23, "percent_on_the_guest": 4}, "lowest_empty_orbital": {"eV": 0.22, "percent_on_the_guest": 6}}, "-1": {"no_atom_moved_in_this_functional": true, "nearest_atoms_Å": {"Se": [2.54, 2.55, 2.55, 2.55, 2.56, 2.56]}, "guest_off_its_site_Å": 0.0, "largest_move_of_a_host_atom_Å": 0.04, "the_cell's_moment_μB": 0, "highest_filled_orbital": {"eV": 0.02, "percent_on_the_guest": 6}, "lowest_empty_orbital": {"eV": 1.69, "percent_on_the_guest": 0}}}}, "DD-RSH-CAM": {"moments_and_shares": "Hirshfeld's and Voronoi's, in our DFT code", "nearest_atoms_of_the_replaced_atom_Å": {"Se": [2.51, 2.51, 2.52, 2.52, 2.52, 2.52]}, "by_charge": {"0": {"no_atom_moved_in_this_functional": true, "nearest_atoms_Å": {"Se": [2.54, 2.54, 2.55, 2.55, 2.56, 2.56]}, "guest_off_its_site_Å": 0.01, "largest_move_of_a_host_atom_Å": 0.04, "the_cell's_moment_μB": 1, "moment_on_the_guest_μB": 0.04, "highest_filled_orbital": {"eV": -0.21, "percent_on_the_guest": 4}, "lowest_empty_orbital": {"eV": 0.28, "percent_on_the_guest": 6}}, "-1": {"no_atom_moved_in_this_functional": true, "nearest_atoms_Å": {"Se": [2.55, 2.55, 2.55, 2.55, 2.56, 2.56]}, "guest_off_its_site_Å": 0.0, "largest_move_of_a_host_atom_Å": 0.04, "the_cell's_moment_μB": 0, "highest_filled_orbital": {"eV": 0.02, "percent_on_the_guest": 6}, "lowest_empty_orbital": {"eV": 1.68, "percent_on_the_guest": 0}}}}}, "structure": {"host": {"relaxed_in": "r²SCAN+rVV10", "relaxed_by": "our DFT code", "cell": {"a": 3.305, "c": 13.093}, "sites": [["Mo", "2c", "1/3", "2/3", 0.25], ["Se", "4f", "1/3", "2/3", 0.6234]], "starting_structure": "a calculated one from the Materials Project"}, "defect_in_r²SCAN+rVV10": {"supercell_vectors_Å": [[9.916, 0.0, 0.0], [4.958, 8.588, 0.0], [0.0, 0.0, 13.093]], "the_16_nearest_atoms_from_the_guest_by_charge_Å": {"-1": [["Se", -1.67, -0.97, 1.67], ["Se", -1.67, -0.96, -1.68], ["Se", 1.69, -0.96, -1.68], ["Se", 0.01, 1.95, 1.68], ["Se", 1.69, -0.97, 1.68], ["Se", 0.01, 1.95, -1.68], ["Mo", 1.66, -2.87, 0.0], ["Mo", -1.65, 2.88, 0.0], ["Mo", -1.66, -2.87, 0.0], ["Mo", 1.66, 2.88, 0.0], ["Mo", -3.32, 0.0, 0.0], ["Mo", 3.32, -0.01, 0.0], ["Se", 0.01, -3.81, -1.65], ["Se", 0.01, -3.81, 1.65], ["Se", -3.3, 1.91, 1.65], ["Se", -3.3, 1.91, -1.65]]}}}, "notes": {"on all the methods": ["Charges from +1 to −1 were calculated, in a supercell of 54 atoms whose images lie 9.9 Å apart. There, at one mean-value k-point, away from Γ, VASP relaxed 24 defect structures with PBEsol, and then, with r²SCAN+rVV10, the best at each charge that the defect held. A relaxation stops, often at its first step in the second functional, once it is predicted to gain under 4 meV more in the first or 8 meV in the second (16 after its first step), and that gain is counted. One that runs out of steps may have up to 50 meV left. The size correction (after Kumagai and Oba) uses a static permittivity of 6.8 to 16.4 by axis. That correction takes the crystal as uniform, and served for the search's comparisons of sites, structures and spins in PBEsol and r²SCAN+rVV10, and for relaxation energies. For the formation energies and levels it was then replaced, in each functional and supercell, by a like correction for a Gaussian charge in a stack of dielectric slabs, one for each layer, with 0.6 Å of vacuum between them and the same overall permittivities. That includes a dipole across the nearest gap between layers, whose size was matched to the far atoms' potentials. None of the tests against measurements used the slabs. Of the structures in PBEsol, 12 began from random distortions, at charges of +1, 0 and −1. Where PBEsol left other forms near the best there, the lowest few were relaxed in r²SCAN+rVV10 too. That stage found no clearly lower state that is counted.", "Only the nearest neighbours are listed, so longer bonds may be left out.", "Every value leaves out spin–orbit coupling, which in r²SCAN+rVV10 hardly changes the host's gap. It is strong in the 5d shell of Ta, so any level or spin that involves that shell is less sure.", "The host was relaxed with its symmetry kept. On a coarser k-mesh that both codes took, VASP's gap with the supercell's PAW files differs from our DFT code's in HSE06 by −0.001 eV (−0.1%), and in DD-RSH-CAM by +0.014 eV (+1.0%).", "DD-RSH-CAM's share of exact exchange comes from the electronic permittivity in r²SCAN, and wasn't made self-consistent. Fitted to the screening in the random-phase approximation on r²SCAN's bands, its inverse range is 1.35 Å⁻¹.", "The search can still miss a lower structure. In 91 settled defects of a random sample, twelve further random starting structures at each charge that they held lowered the least energy at some Fermi level by over 0.1 eV in 11, in r²SCAN's first supercell. The median of those falls was 0.4 eV (17% of the gap), and the largest 1.9 eV. Counting unstable charges too, 27 of 424 states fell by over 0.1 eV. This record's values include no such further random structures.", "To scale any error here, 0.1 eV is 7.2% of this crystal's gap in HSE06. The tests and other runs of ours that the methods' notes cite mostly used earlier builds of the programs."], "on r²SCAN+rVV10": ["Aligned by the mean electrostatic potential, HSE06's valence-band top lies 0.24 eV below r²SCAN+rVV10's, and its conduction-band bottom 0.18 eV above r²SCAN+rVV10's, whose gap is 0.98 eV with the supercell's settings. Unless it is said below, a deep level stays put while those edges move, so its depth changes by that edge's shift.", "With r²SCAN+rVV10, VASP also relaxed the states that are stable or nearly so in a larger supercell, of 114 atoms whose images lie 14.4 Å apart, and corrected them likewise. That changed their energies by −0.14 eV at +1, −0.06 eV at 0 and −0.03 eV at −1. In that cell they and the perfect crystal were last relaxed with four k-points in place of one, which by itself changed their energies by up to 0.01 eV, except that a state with a trapped or a widely spread carrier kept one, and takes that change from a state without it. The results include those changes, while the structures are the first cell's. Any other charge takes the change of the nearest one that was repeated. Counting from the valence-band top, the first cell alone gave (0/−1) shallow, about 0.083 eV from the valence-band top by a hydrogen-like model.", "The level (0/−1) is shallow: no deeper state of its hole was found by a search that began in PBEsol, and a hydrogen-like model with a calculated band mass of 0.92 free-electron masses binds it by roughly 0.083 eV.", "At a charge of −1, it has 6 Se at 2.57 Å, where Mo had 6 Se at 2.53 Å.", "Each layer's mean position in its plane was held, since in a supercell one defect can make whole layers slide, as it couldn't in a large crystal. Where Ta has a partly filled d or f shell, its levels are less sure, since r²SCAN misplaces such a shell. At a charge of +1 the defect misses being stable only because an empty level with a wide orbital is taken to move with the valence-band top. If that level is really the defect's own, the defect may turn positive in the gap after all.", "With the Fermi level at the valence-band top, the formation energy is 0.54 eV at a charge of +1. By these runs that charge is never stable, and in a larger cell the defect may not keep it.", "With the Fermi level less than 1.06 eV below the conduction-band bottom its energy is below zero, so it would form until it had pushed the Fermi level back.", "The chemical potentials rest on energies at 0 K in r²SCAN+rVV10, by our DFT code, of the elements, the host and any competing phases, each relaxed within its symmetry and searched for lower magnetic states in small cells. Those phases were picked from lists of known and predicted crystals by earlier calculations and learned potentials' estimates, so one may have been missed. Unmeasured cells that seem to be only the host with a little of the guest weren't counted.", "The formation energy depends only on the difference between the two chemical potentials, and other pairs may give the same.", "The potentials depend on a compound of which our lists have no measured structure. If it isn't really so stable, the defect would usually cost less."], "on HSE06": ["Our DFT code then relaxed the perfect cell and four of the defect's structures in HSE06, on the same lattice but without dispersion forces. The perfect cell's atoms moved by up to 0.02 Å, which gained 0.16 eV, and the defect's structures were given the same moves beforehand. The valence-band top and the gap of 1.41 eV are HSE06's by our DFT code for the crystal's own cell, whose atoms were relaxed likewise, but on a k-mesh and with its symmetry kept. That widened the gap by 0.02 eV.", "A carrier that is widely spread in r²SCAN isn't shown to be localised in the hybrid. In so small a cell such a hole's exchange with itself and the size correction tend to make its level too deep, and it may really be shallow.", "At each structure's end our DFT code searched for a lower electronic state, with the net spin free. The atoms were held in that search, so it can miss a state that is lower only once they have moved. For the states that count it found none more than 0.03 eV lower.", "With r²SCAN+rVV10, VASP also relaxed the states that are stable or nearly so in a larger supercell, of 114 atoms whose images lie 14.4 Å apart, and corrected them likewise. That changed their energies by −0.14 eV at +1, −0.06 eV at 0 and −0.03 eV at −1. In that cell they and the perfect crystal were last relaxed with four k-points in place of one, which by itself changed their energies by up to 0.01 eV, except that a state with a trapped or a widely spread carrier kept one, and takes that change from a state without it. HSE06 wasn't run in that cell, and its energies at those charges are given the same changes. Any other charge takes the change of the nearest one that was repeated.", "As the Fermi level rises through the gap, the defect's charge goes from 0 to −1. (0/−1) lies 0.10 eV above the valence-band top and 1.31 eV below the conduction-band bottom. No positive state was found to be stable in the gap (though the crossing (+1/0) lies only 0.13 eV inside the valence band).", "Counting from the valence-band top, the study from r²SCAN+rVV10's energies, in HSE06's gap of 1.39 eV on r²SCAN's structure, has (0/−1) shallow, about 0.083 eV from the valence-band top by a hydrogen-like model.", "At a charge of 0, with one unpaired electron and 63% of the atoms' spin on six Mo and one Ta, it has 6 Se at 2.55 Å, where Mo had 6 Se at 2.51 Å. At a charge of −1, it has 6 Se at 2.55 Å, where Mo had 6 Se at 2.51 Å.", "The defect's own relaxation in HSE06 gained 0.00 eV at +1, 0.00 eV at 0 and 0.00 eV at −1.", "Each layer's mean position in its plane was held, since in a supercell one defect can make whole layers slide, as it couldn't in a large crystal. Where Ta has a partly filled d or f shell, its levels are less sure, since its starting structures and spins come from semilocal functionals, and a hybrid too can misplace such a shell."], "on DD-RSH-CAM": ["Our DFT code then relaxed the perfect cell and four of the defect's structures in DD-RSH-CAM, on the same lattice but without dispersion forces. The perfect cell's atoms moved by up to 0.02 Å, which gained 0.14 eV, and the defect's structures were given the same moves beforehand. The valence-band top and the gap of 1.38 eV are DD-RSH-CAM's by our DFT code for the crystal's own cell, whose atoms were relaxed likewise, but on a k-mesh and with its symmetry kept. That widened the gap by 0.02 eV. DD-RSH-CAM's share of exact exchange falls from 100% at short range to 8% at long range, which is the inverse of the crystal's electronic permittivity, and is half way between at 0.4 Å. Where a band edge is made of d levels whose shell isn't full, DD-RSH-CAM's gap can be far too wide: by 1 to 3 eV in the monoxides from MnO to NiO (Liu et al., 2020, J. Phys.: Condens. Matter 32, 015502). In our tests it is 0.7 eV too wide in TiO₂, whose shell is empty, and in LiCoO₂, whose cobalt has no moment, it is 6.5 eV where HSE06 gives 4.2.", "A carrier is widely spread in the hybrid. In so small a cell such a hole's exchange with itself and the size correction tend to make its level too deep, and it may really be shallow.", "At each structure's end our DFT code searched for a lower electronic state, with the net spin free. The atoms were held in that search, so it can miss a state that is lower only once they have moved. For the states that count it found none more than 0.03 eV lower.", "With r²SCAN+rVV10, VASP also relaxed the states that are stable or nearly so in a larger supercell, of 114 atoms whose images lie 14.4 Å apart, and corrected them likewise. That changed their energies by −0.14 eV at +1, −0.06 eV at 0 and −0.03 eV at −1. In that cell they and the perfect crystal were last relaxed with four k-points in place of one, which by itself changed their energies by up to 0.01 eV, except that a state with a trapped or a widely spread carrier kept one, and takes that change from a state without it. DD-RSH-CAM wasn't run in that cell, and its energies at those charges are given the same changes. Any other charge takes the change of the nearest one that was repeated.", "As the Fermi level rises through the gap, the defect's charge goes from 0 to −1. (0/−1) lies 0.14 eV above the valence-band top and 1.24 eV below the conduction-band bottom. No positive state was found to be stable in the gap (though the crossing (+1/0) lies only 0.08 eV inside the valence band).", "Counting from the valence-band top, the study from r²SCAN+rVV10's energies, in HSE06's gap of 1.4 eV, has (0/−1) shallow, about 0.083 eV from the valence-band top by a hydrogen-like model.", "At a charge of 0, with one unpaired electron and 59% of the atoms' spin on six Mo, it has 6 Se at 2.55 Å, where Mo had 6 Se at 2.51 Å. At a charge of −1, it has 6 Se at 2.55 Å, where Mo had 6 Se at 2.51 Å.", "The defect's own relaxation in DD-RSH-CAM gained 0.00 eV at +1, 0.00 eV at 0 and 0.00 eV at −1. At a charge of 0 a carrier has a wide orbital, which in so small a cell gains up to 0.14 eV too much by exchange with itself, so it may be bound that much less.", "Each layer's mean position in its plane was held, since in a supercell one defect can make whole layers slide, as it couldn't in a large crystal. Where Ta has a partly filled d or f shell, its levels are less sure, since its starting structures and spins come from semilocal functionals, and a hybrid too can misplace such a shell."]}, "run_times": ["HSE06 single point, with a search for lower states, in our DFT code (54 atoms): 351 s on 8 vCPUs (AMD EPYC).", "HSE06 relaxation, with a search for lower states, in our DFT code, 5 runs (54 atoms): 194 to 2,616 s each on 8 vCPUs (AMD EPYC, Intel Xeon).", "HSE06 band edges of the host in our DFT code (6 atoms): 7 s on 16 vCPUs (AMD EPYC).", "HSE06 relaxation of the host's own cell in our DFT code (6 atoms): 10 s on 8 vCPUs (AMD EPYC).", "HSE06 band edges of the host in our DFT code (6 atoms): 25 s on 8 vCPUs (Intel Xeon).", "DD-RSH-CAM single point, with a search for lower states, in our DFT code (54 atoms): 367 s on 8 vCPUs (AMD EPYC).", "DD-RSH-CAM relaxation, with a search for lower states, in our DFT code, 5 runs (54 atoms): 278 to 3,688 s each on 8 vCPUs (AMD EPYC, Intel Xeon).", "DD-RSH-CAM band edges of the host in our DFT code (6 atoms): 7 s on 16 vCPUs (AMD EPYC).", "DD-RSH-CAM relaxation of the host's own cell in our DFT code (6 atoms): 13 s on 8 vCPUs (AMD EPYC).", "DD-RSH-CAM band edges of the host in our DFT code (6 atoms): 30 s on 8 vCPUs (Intel Xeon).", "HSE06 single point of a reference in our DFT code, 2 runs (1 atoms): 11 to 13 s each on 8 vCPUs (AMD EPYC).", "r²SCAN+rVV10 single point, with a search for lower states, in our DFT code, 2 runs (54 atoms): 124 to 176 s each on 8 vCPUs (AMD EPYC).", "r²SCAN+rVV10 single point of a reference in our DFT code, 2 runs (1 atoms): 4 to 7 s each on 8 vCPUs (AMD EPYC, Intel Xeon)."]}